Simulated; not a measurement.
{"formula": "SrMnAsF", "space_group": "P4/nmm", "property": "infrared spectrum", "method": {"name": "r²SCAN, from the harmonic vibrations at Γ and the Born charges, with those charges from Berry phases, and with the electronic permittivity in HSE06", "program": "dft", "known_error": "In our tests of r²SCAN on 200 measured infrared and Raman lines of 41 crystals, half of the frequencies were within 1.6% and nine in ten within 7%, soft ones worst, but no intensity was compared with a measurement; none of those tests was on a magnet."}, "notes": ["In our tests HSE06's electronic permittivity was 5% below the measured one in MnO, and 7 to 25% below PBEsol+U's in four oxides.", "By symmetry, the optical modes are 2A1g + 2B1g + 4Eg, seen in Raman spectra alone; and 3A2u + 3Eu, seen in infrared spectra alone.", "Only a few kinds of bond are examined in naming a mode's motion, so it may also stretch others.", "The lines are at their harmonic, transverse frequencies. Stability away from Γ wasn't calculated. Intensities are areas, averaged over directions and for a mole of the formula as it's written. A relative one has the largest as 100, and is null where symmetry forbids the line. Brackets give the direction of the field that is absorbed. Only the main shares of the kinetic energy are given.", "The remaining notes are on the crystal's structure and ground state.", "r²SCAN can choose the wrong magnetic order, or give one to a crystal that really has none."], "caution": "Some of these results are doubtful; see the notes after them.", "values": {"infrared_active_lines": 6, "strongest_line_cm-1": 231, "its_intensity_km_per_mol": 283, "total_intensity_km_per_mol": 1006, "highest_polar_longitudinal_frequency_cm-1": 371, "lines": [{"frequency_cm-1": 75, "symmetry": "Eu (⊥ c)", "relative_intensity": 14, "raman_active": false, "kinetic_energy": "Sr 46%, Mn 24%, As 22%"}, {"frequency_cm-1": 101, "symmetry": "A2u (∥ c)", "relative_intensity": 19, "raman_active": false, "kinetic_energy": "Sr 53%, As 28%, Mn 16%"}, {"frequency_cm-1": 105, "symmetry": "Eg", "relative_intensity": null, "raman_active": true, "kinetic_energy": "Sr 64%, As 27%"}, {"frequency_cm-1": 124, "symmetry": "Eg", "relative_intensity": null, "raman_active": true, "kinetic_energy": "As 46%, Sr 33%, Mn 20%"}, {"frequency_cm-1": 157, "symmetry": "A1g", "relative_intensity": null, "raman_active": true, "kinetic_energy": "Sr 60%, As 40%"}, {"frequency_cm-1": 168, "symmetry": "B1g", "relative_intensity": null, "raman_active": true, "kinetic_energy": "Mn 100%", "motion": "stretches Mn–As"}, {"frequency_cm-1": 191, "symmetry": "A1g", "relative_intensity": null, "raman_active": true, "kinetic_energy": "As 60%, Sr 40%"}, {"frequency_cm-1": 214, "symmetry": "Eu (⊥ c)", "relative_intensity": 86, "raman_active": false, "kinetic_energy": "Mn 53%, As 46%", "motion": "stretches Mn–As"}, {"frequency_cm-1": 223, "symmetry": "Eg", "relative_intensity": null, "raman_active": true, "kinetic_energy": "Mn 72%, As 27%", "motion": "stretches Mn–As"}, {"frequency_cm-1": 228, "symmetry": "B1g", "relative_intensity": null, "raman_active": true, "kinetic_energy": "F 100%", "motion": "stretches Sr–F"}, {"frequency_cm-1": 231, "symmetry": "Eu (⊥ c)", "relative_intensity": 100, "raman_active": false, "kinetic_energy": "F 83%, Sr 17%", "motion": "stretches Sr–F"}, {"frequency_cm-1": 241, "symmetry": "A2u (∥ c)", "relative_intensity": 51, "raman_active": false, "kinetic_energy": "Mn 51%, As 27%, F 21%", "motion": "stretches Mn–As"}, {"frequency_cm-1": 289, "symmetry": "A2u (∥ c)", "relative_intensity": 85, "raman_active": false, "kinetic_energy": "F 68%", "motion": "stretches Sr–F"}, {"frequency_cm-1": 293, "symmetry": "Eg", "relative_intensity": null, "raman_active": true, "kinetic_energy": "F 97%", "motion": "stretches Sr–F"}]}, "structure": {"origin_choice": 2, "cell": {"a": 4.129, "c": 9.104}, "sites": [["Sr", "2c", 0.25, 0.25, 0.3485], ["Mn", "2a", 0.75, 0.25, 0], ["As", "2c", 0.25, 0.25, 0.835], ["F", "2b", 0.75, 0.25, 0.5]], "relaxed_in": "r²SCAN", "starting_structure": "a calculated one from the Open Quantum Materials Database"}, "ground_state": {"method": "r²SCAN", "program": "dft", "energy_above_hull_meV_per_atom": 0, "magnetic_order": "antiferromagnetic"}, "notes_on_the_results": {"notes": ["The second strongest line, at 214 cm⁻¹, is 86% as strong as the strongest, so a small error could make them change places.", "The Born charges, as means over directions and each element's atoms, are 2.86 for Sr, 0.92 for Mn, −2.08 for As and −1.71 for F. A line's dipole needn't follow from the mean Born charges, since their principal values run from 0.17 to 1.30 for Mn, from −2.53 to −1.17 for As and from −2.39 to −1.37 for F.", "The remaining notes are on the crystal's structure and ground state.", "Without a U, the gap in r²SCAN of a compound with moments on an open d shell can be several times too narrow."]}, "run_times": {"this_property": ["r²SCAN finite-difference Γ-point phonons with their ground state (8 atoms, 144 k-points, spin-polarised): 46 s on 16 vCPUs (AMD EPYC).", "r²SCAN single point with Berry-phase polarisation, 7 runs (8 atoms, 324 k-points, spin-polarised): 27 to 54 s each on 4 vCPUs (Intel Xeon), summing to 4.9 min.", "r²SCAN single point with Berry-phase polarisation, 4 runs (8 atoms, 324 k-points, spin-polarised): 8 to 37 s each on 16 vCPUs, summing to 77 s.", "HSE06 single point (8 atoms, 64 k-points, spin-polarised): 66 s on 16 vCPUs (Intel Xeon).", "HSE06 DFPT permittivity and Born charges with their ground state (8 atoms, 64 k-points, further k-points of its own for the field's response, spin-polarised): 9.0 min on 32 vCPUs (Intel Xeon).", "Together these used 6.0 vCPU-hours."]}}